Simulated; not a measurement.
{"formula": "Na3Sr3GaP4", "space_group": "P6_3mc", "property": "surface energy and band edges", "of": {"face": "(1 0 -1 1)", "terminations": ["half a plane of P, with Na at 1.30 Å beneath it as cut", "half a plane of P, with Na2Sr3P at 0.69 Å beneath it as cut"]}, "method": {"name": "r²SCAN+rVV10 on a slab", "program": "dft"}, "notes": ["The cut leaves half of one plane on each side, and a face that ends in a whole plane can have very different values.", "The cut breaks 8.8 Sr–P (3.11 to 3.20 Å), 5.4 Na–P (2.86 to 3.24 Å) and 0.5 Ga–P (2.41 Å) bonds per nm², for the two new faces together.", "The slab's two sides differ, so its energy and stress are their means, and any pair of numbers is in the order of the terminations.", "The slab is bare and stoichiometric. A learned potential (PET-OMat) chose its cut."], "caution": "Some of these results are doubtful; see the notes after them.", "values": {"mean_surface_energy_J_per_m2": null, "ionisation_energy_eV": null, "electron_affinity_eV": null}, "structure": {"cell": {"a": 9.335, "c": 7.356}, "sites": [["Na", "6c", 0.1342, 0.8658, 0], ["Sr", "6c", 0.4775, 0.5225, 0.3311], ["Ga", "2b", "1/3", "2/3", 0.7061], ["P", "2b", "1/3", "2/3", 0.0445], ["P", "6c", 0.1904, 0.8096, 0.6117]], "relaxed_in": "r²SCAN+rVV10", "starting_structure": "a measured one from the Crystallography Open Database", "slab": {"atoms": 132, "thickness_A": 16.3, "surface_cell": {"a": 11.88, "b": 17.76, "gamma": 75.1}}}, "ground_state": {"method": "r²SCAN+rVV10", "program": "dft", "energy_above_hull_meV_per_atom": 0, "magnetic_order": "none"}, "notes_on_the_results": {"notes": ["As cut, the slab has an electric field inside, from a polar cut or from charge that passes between its sides, and it wasn't relaxed. Another termination of this face needn't have one. Such a field tilts a slab's levels, and makes its energy depend on its thickness. So its figures are unreliable, and none is given as a value.", "The remaining notes are on the crystal's structure and ground state.", "At its size, the gap in r²SCAN+rVV10 is typically 20 to 40% too narrow, by our tests, and can be under half the real one."], "on_the_method": {"known_error": "None applies, since it gives no value."}}, "run_times": {"this_property": ["The learned potential PET-OMat, first guess at the structure, which DFT may not use (22 atoms): 10 s on 4 vCPUs (AMD EPYC).", "The learned potential PET-OMat, screening and relaxations of candidate slabs, 3 runs (at most 128 atoms): from 1.8 min (1 face) to 4.6 min (12 faces) on 16 vCPUs, summing to 9.4 min.", "r²SCAN+rVV10 relaxation in a fixed cell (44 atoms, 6 k-points, cell with vacuum, 4 steps): 46 s on 4 vCPUs (AMD EPYC 9R45).", "r²SCAN+rVV10 single point, 2 runs: 14 s (22 atoms, 3×3×3 k-mesh) and 58 s (44 atoms, 9 k-points, cell with vacuum) on 4 vCPUs (Intel Xeon 6975P-C).", "r²SCAN+rVV10 single point (44 atoms, 30 k-points): 17 s on 16 vCPUs (AMD EPYC).", "r²SCAN+rVV10 relaxation in a fixed cell, 8 runs (cell with vacuum): from 24 s (44 atoms, 4 k-points, 6 steps) to 4.1 min (132 atoms, 6 k-points, 6 steps) on 16 vCPUs (AMD EPYC), summing to 12 min.", "r²SCAN+rVV10 single point, 23 runs: from 15 s (22 atoms, 324 k-points) to 11 min (132 atoms, 24 k-points, cell with vacuum) on 16 vCPUs, summing to 51 min.", "r²SCAN+rVV10 single point, 5 runs: from 21 s (22 atoms, 45 k-points) to 46 s (22 atoms, 60 k-points) on 4 vCPUs (AMD EPYC), summing to 2.6 min.", "r²SCAN+rVV10 single point with band energies, 3 runs (cell with vacuum): from 42 s (66 atoms, 9 k-points, bands at 6 k-points) to 6.0 min (132 atoms, 6 k-points, bands at 14 k-points) on 16 vCPUs (AMD EPYC), summing to 8.2 min.", "r²SCAN+rVV10 single point with band energies, 2 runs (22 atoms, bands at 1 k-point): 19 s (3×3×3 k-mesh) and 22 s (36 k-points) on 4 vCPUs (AMD EPYC).", "HSE06 single point (22 atoms, 36 k-points): 22 s on 32 vCPUs (AMD EPYC).", "HSE06 single point, 3 runs (44 atoms, cell with vacuum): from 42 s (4 k-points) to 3.2 min (9 k-points) on 16 vCPUs (AMD EPYC), summing to 6.0 min.", "Together these used 24 vCPU-hours.", "These runs were for 5 cuts of its faces together."]}}